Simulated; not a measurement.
{"formula": "Cu4Au5Ge", "space_group": "P4/mmm", "property": "relaxed structure and formation energy", "method": {"name": "r²SCAN", "program": "dft", "known_error": "On alloys and other crystals with few anions or none in our tests, it missed measured formation enthalpies by 0.05 eV per atom and volumes by 1.5% on average. Its competing phases and elements may have used any of our builds. Put on one zero, their energies agreed within 0.13 meV per atom in nine of ten, but about one magnetic run in fifty ended in another state."}, "notes": ["The values with spin–orbit coupling rest on a further run, with no atom moved. All the others leave it out.", "The hull is built from a list of measured and predicted phases of these elements, in the same method. Most of those were relaxed by a learned potential and then loosely by DFT, which in a few left the potential's cell as it was.", "In our tests the cohesive energies of 22 transition metals missed by 0.4 eV per atom on average, and a compound carries its elements' errors in proportion.", "The states at the Fermi level are averaged over about 0.1 eV.", "A label such as Cu1 counts that element's sites, in the structure's order.", "The formation energy is relative to fcc Cu, fcc Au and diamond Ge.", "Our list of phases has no other structure of this formula, so none was compared."], "structure": {"cell": {"a": 2.904, "c": 18.119}, "sites": [["Cu", "2g", 0, 0, 0.0951], ["Cu", "2g", 0, 0, 0.2851], ["Au", "1c", 0.5, 0.5, 0], ["Au", "2h", 0.5, 0.5, 0.1901], ["Au", "2h", 0.5, 0.5, 0.3805], ["Ge", "1b", 0, 0, 0.5]], "relaxed_in": "r²SCAN", "before_relaxation": {"source": "a calculated one from the Alexandria database", "space_group": "P4/mmm", "cell": {"a": 2.849, "c": 19.535}, "sites": [["Cu", "2g", 0, 0, 0.0956], ["Cu", "2g", 0, 0, 0.2864], ["Au", "1c", 0.5, 0.5, 0], ["Au", "2h", 0.5, 0.5, 0.191], ["Au", "2h", 0.5, 0.5, 0.3811], ["Ge", "1b", 0, 0, 0.5]]}}, "values": {"formation_energy_eV_per_atom": 0.016, "energy_above_hull_meV_per_atom": 63, "cohesive_energy_eV_per_atom": 3.64, "band_gap_eV": 0.0, "states_at_fermi_level_per_eV_per_atom": 0.29, "unenhanced_sommerfeld_coefficient_mJ_per_K2_per_mol_of_atoms": 0.69, "density_g_per_cm3": 14.25, "volume_Å3_per_atom": 15.28, "magnetic_order": "none", "formation_energy_with_spin_orbit_eV_per_atom": 0.009, "band_gap_with_spin_orbit_eV": 0.0, "states_at_fermi_level_with_spin_orbit_per_eV_per_atom": 0.31, "dimensions_of_bonding": 3, "is_polar": false, "nearest_neighbours_Å": {"Cu–Au": 2.68, "Ge–Ge": 2.9}, "neighbours": {"Cu1": "8 Au at 2.68 Å and 4 Cu at 2.90 Å [cuboctahedron]", "Cu2": "8 Au at 2.68 Å and 4 Cu at 2.90 Å [cuboctahedron]", "Au1": "8 Cu at 2.68 Å and 4 Au at 2.90 Å [cuboctahedron]", "Au2": "8 Cu at 2.68 Å and 4 Au at 2.90 Å [cuboctahedron]", "Au3": "4 Cu at 2.68 Å, 4 Au at 2.90 Å and 4 Ge at 2.98 Å [cuboctahedron]", "Ge": "4 Ge at 2.90 Å and 8 Au at 2.98 Å [cuboctahedron]"}, "shortest_distances_of_other_pairs_Å": {"Cu–Ge": 3.89}, "lowest_mixture_of_other_formulas": [{"formula": "Cu2Au3", "space_group": "I4/mmm", "share_of_atoms": 0.5, "formation_energy_eV_per_atom": -0.05, "structure_is_from": "Alexandria"}, {"formula": "CuAu", "space_group": "P4/mmm", "share_of_atoms": 0.4, "formation_energy_eV_per_atom": -0.055, "structure_is_from": "the Materials Project"}, {"formula": "Ge", "share_of_atoms": 0.1}], "energy_above_that_mixture_meV_per_atom": 63}, "notes_on_the_results": {"notes": ["DFT reaches this structure both by itself and after a learned potential has taken the relaxation's first steps. No distortion of lower symmetry was looked for, except any that an order of spins or orbitals brings, so the crystal may be unstable against one.", "No lower state came from starting with parallel spins."]}, "run_times": {"relaxation_and_ground_state": ["The learned potential PET-MAD, first guess at the structure, which DFT may not use (10 atoms): 10 s on 4 vCPUs (AMD EPYC).", "r²SCAN single point, 9 runs (10 atoms): from 11 s (196 k-points, light settings) to 18 s (200 k-points, spin-polarised, light settings) on 4 vCPUs, summing to 2.2 min.", "r²SCAN relaxation, 3 runs (10 atoms): from 7 s (324 k-points, 6 steps) to 14 s (576 k-points, 8 steps) on 16 vCPUs (AMD EPYC), summing to 35 s.", "r²SCAN relaxation, 3 runs (10 atoms): from 18 s (98 k-points, 5 steps) to 39 s (242 k-points, 7 steps) on 4 vCPUs (AMD EPYC), summing to 75 s.", "r²SCAN single point with band energies (10 atoms, 392 k-points, bands at 171 k-points): 10 s on 16 vCPUs (AMD EPYC).", "r²SCAN single point with density of states (10 atoms, 162 k-points, 1,296-point k-mesh for the density of states): 31 s on 4 vCPUs (AMD EPYC).", "r²SCAN+SOC single point with density of states (10 atoms, 162 k-points, 1,296-point k-mesh for the density of states): 22 s on 16 vCPUs (AMD EPYC).", "Together these used 35 vCPU-minutes."]}}